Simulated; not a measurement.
{"formula": "SrFeC", "space_group": "P4/nmm", "property": "magnetic ground state among collinear orders", "method": {"name": "r²SCAN+rVV10", "program": "dft", "known_error": "On metals of V to Ni other than oxides and halides in our tests, it told rightly whether a magnet has a net moment or is an antiferromagnet in 82 of 96, made strong magnets' net moments 14% too large on average, and gave moments to 13 of 22 that have no magnetic order. Its competing phases and elements may have used any of our builds. Put on one zero, their energies agreed within 0.13 meV per atom in nine of ten, but about one magnetic run in fifty ended in another state."}, "notes": ["The moments are spins alone, and a site's is that within a sphere whose radius is about 0.4 of its atom's shortest bond.", "r²SCAN puts the magnetic metals Cr, Fe and Co too low in energy beside many of their compounds, so one that has been made can seem unstable, most of all where that element is among its competing phases.", "Plain r²SCAN's moments in the antiferromagnetic metals that we tested were about right where the measured ones are large, but 1 to 2 μB too high where those are about 2 μB or less. Plain r²SCAN also gives moments, small or large, to many metals that have no magnetic order."], "caution": "Some of these results are doubtful; see the notes after them.", "values": {"magnetic_order": "antiferromagnetic", "kind_of_order_is_decided_in_this_method": true, "net_moment_μB_per_formula_unit": 0.0, "list_of_orders": [{"order": "the ground state's order (spins opposed in all of the Fe–Fe pairs at 2.47 Å and none at 8.72 Å)", "energy_meV_per_magnetic_atom": -35}, {"order": "spins opposed in all of the Fe–Fe pairs at 2.47 Å and half at 8.72 Å (1.2 μB on Fe)", "energy_meV_per_magnetic_atom": -32}, {"order": "spins opposed in all of the Fe–Fe pairs at 2.47 Å and all at 8.72 Å (1.2 μB on Fe)", "energy_meV_per_magnetic_atom": -29}, {"order": "spins opposed in none of the Fe–Fe pairs at 2.47 Å and all at 8.72 Å (0.2 μB on Fe)", "energy_meV_per_magnetic_atom": -2.9}, {"order": "no moments", "energy_meV_per_magnetic_atom": 0}]}, "structure": {"origin_choice": 2, "cell": {"a": 3.528, "c": 8.724}, "sites": [["Sr", "2c", 0.25, 0.25, 0.29], ["Fe", "2a", 0.75, 0.25, 0], ["C", "2c", 0.25, 0.25, 0.9048]], "relaxed_in": "r²SCAN+rVV10", "starting_structure": "a calculated one from the Open Quantum Materials Database"}, "ground_state": {"method": "r²SCAN+rVV10", "program": "dft", "energy_above_hull_meV_per_atom": 168}, "notes_on_the_results": {"notes": ["By their coarse meshes of k-points, the list's energies can be several meV off.", "Spins are opposed in all of the Fe–Fe pairs at 2.49 Å and in none at 3.53 Å. The spins form alternating (100) layers, 1.8 Å apart.", "This is the lowest state found from 18 collinear starts. The list's distances and energies, per Fe, are from rougher runs with fewer k-points, on the structure relaxed from parallel spins. With the two compared states relaxed and with the full k-points, this state lies 51 meV per Fe below the state without moments. The list leaves out further states, from −1.8 up."]}}